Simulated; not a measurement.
{"formula": "LiTaO3", "space_group": "Pnma", "property": "point defect", "of": {"defect": "Ti on Ta's site"}, "method": {"name": "HSE06 supercell at one k-point, with the atoms held where r²SCAN left them after a search in PBEsol, and corrected for its size", "program": "VASP 6.6.1, with our DFT code for the band gap and the permittivities, and pydefect 0.10.1 for the correction"}, "notes": ["Charges from +1 to −1 were calculated, in a supercell of 80 atoms whose images lie 9.9 Å apart. There, at one mean-value k-point, away from Γ, VASP relaxed nine defect structures with PBEsol, and then, with r²SCAN, the best at each charge that the defect held. A relaxation stops, often at its first step in the second functional, once it is predicted to gain under 4 meV more in the first or 8 meV in the second, and that gain is counted. One that runs out of steps may have up to 50 meV left. The size correction (after Kumagai and Oba) uses a static permittivity of 19 to 76 by axis.", "Where Ti has a partly filled d or f shell, its levels are less sure, since its structures and spins come from semilocal functionals, and a hybrid too can misplace such a shell.", "This Ti has no valence electron left to give once the defect's charge is −1, so at +1 the further holes are on the host's atoms. Only the nearest neighbours are listed, so longer bonds may be left out.", "In such a compound of Ta, HSE06's gap may be too wide as well as too narrow, and the levels' depths err with it.", "The remaining notes are on the crystal's structure and ground state.", "In a wide-gap oxide of Ti, V, Nb, Ta, Mo or W, the gap in r²SCAN is typically 0 to 15% below the measured edge of absorption, by our tests."], "caution": "Some of these results are doubtful; see the notes after them.", "values": {"host_band_gap_eV": 4.24, "stable_charges": [1, -1], "further_charges_may_be_stable": true, "transition_levels": [{"charges": "+1/-1", "above_valence_band_eV": 0.9, "below_conduction_band_eV": 3.35}]}, "structure": {"cell": {"a": 5.076, "b": 8.499, "c": 4.702}, "sites": [["Li", "4a", 0, 0, 0], ["Ta", "4c", 0.0564, 0.25, 0.4431], ["O", "4c", 0.3917, 0.25, 0.6924], ["O", "8d", 0.2022, 0.6023, 0.7068]], "relaxed_in": "r²SCAN", "starting_structure": "a calculated one from the Materials Project"}, "ground_state": {"method": "r²SCAN", "program": "our DFT code", "energy_above_hull_meV_per_atom": 111, "magnetic_order": "none"}, "notes_on_the_results": {"notes": ["VASP then ran HSE06 on three of the defect's structures and on the perfect cell, with the atoms held. Those are the states that were stable in r²SCAN or might become so, with any other spin that lay lowest in PBEsol but that neither of the two could hold, and the hybrid hasn't tested any other charge. The valence-band top is the perfect cell's highest level, moved by r²SCAN's step from its k-point to the true top, and the gap of 4.2 eV is HSE06's by our DFT code. These values leave out spin–orbit coupling, which hardly changes the ground state's gap.", "As the Fermi level rises through the gap, the defect's charge goes from +1 to −1. (+1/−1) lies 0.90 eV above the valence-band top and 3.35 eV below the conduction-band bottom. It takes more than one electron at once, but there the charge 0 lies 0.07 eV higher, so near that a negative U isn't shown.", "Counting from the valence-band top, the study from r²SCAN's energies, in the same gap, has (+1/0) at 0.70 eV; (0/−1) at 0.86 eV.", "At a charge of −1, it has 6 O at 1.87 to 2.11 Å, where Ta had 6 O at 1.91 to 2.08 Å. At a charge of +1, it has 6 O at 1.92 to 2.00 Å, where Ta had 6 O at 1.91 to 2.08 Å, and lies 0.3 Å off the site, and 2 O atoms have moved 0.6 to 0.7 Å off their sites, and two O have formed a bond of 1.51 Å.", "At a charge of +1, HSE06 leaves a force of 1.0 eV/Å, net of any in the perfect cell, on an atom, so that state might gain up to some tenths of an eV by relaxing.", "The remaining notes are on the crystal's structure and ground state.", "The crystal lies 111 meV per atom above another structure of this formula, a measured one (COD 2101846) in space group R3c."], "on_the_method": {"known_error": "Only two deep acceptors' levels were checked, which were 0.06 and 0.13 eV deeper than measured."}}, "run_times": {"this_property": ["Our DFT code, r²SCAN single point (20 atoms, 48 k-points): 11 s on 4 vCPUs (AMD EPYC).", "Our DFT code, HSE06 single point (20 atoms, 32 k-points): 26 s on 16 vCPUs (AMD EPYC).", "Our DFT code, r²SCAN single point with band energies (20 atoms, 108 k-points, bands at 4 k-points): 16 s on 4 vCPUs (Intel Xeon Platinum 8488C).", "Our DFT code, r²SCAN DFPT Γ-point phonons, permittivity and Born charges with their ground state (20 atoms, 48 k-points, 192-point k-mesh for the field's response in a reduced basis): 4.0 min on 16 vCPUs (AMD EPYC).", "pydefect, finite-size charge corrections, 10 runs: 2 to 4 s each on 4 vCPUs (AMD EPYC), summing to 25 s.", "Its runs, timed or not, include those on the perfect crystal, and the semilocal search for the defect's structures."]}}